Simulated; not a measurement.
{"formula": "Na2MnV2S6", "space_group": "C2/m", "property": "orbital make-up of the electronic states", "method": {"name": "r²SCAN, with Löwdin's projections of the states", "program": "our DFT code", "known_error": "In our tests on 61 crystals, our DFT code and VASP agreed within 0.05 eV on a centre and 1 point on a share nine times in ten, but another choice of orbitals often changes a share by 10 to 60% of itself, and typically moves a centre by 0.1 eV, or by 0.3 for an early metal's d and 0.7 for a metal's p."}, "notes": ["Our DFT code projects the states on free atoms' orbitals, made orthogonal by Löwdin's method, and our own script averages over energy, so counts and shares are approximate.", "A shell's centre is the mean energy of the middle 80% of its filled states, over all its element's atoms, and its marks are the means around their 10% and 90% points. Its count includes its share of the bonds, so a formally empty shell has one too.", "Energies are from the Fermi level, and states are counted down to −12 eV, or −17 for V 3d and S 3p. A shell may have gaps between its marks, so its centre is a mean and needn't be a level. Weight in a distant band can pull a mark far out, and the centre too.", "Densities of states are of both spins, and are converged to about 5%, except beside narrow peaks and in dips. Those at the Fermi level are averaged over about 0.1 eV, so beside a steep edge they take in its tail.", "The rest of the states lies in shells that aren't named, such as most elements' outer s, or in no orbital, as between the atoms. Most metals' empty p shells aren't projected on, so their neighbours' counts and shares take in part of that weight.", "The remaining notes are on the crystal's structure and ground state.", "Without a U, r²SCAN can turn an insulating sulfide or selenide with moments into a metal, as r²SCAN did GaV₄S₈ in our tests, though most such metals had no gap in HSE06 either.", "r²SCAN can give a metal moments that are too large, or that the real one lacks, and can choose the wrong order."], "caution": "The crystal's structure or ground state is in some doubt; see the notes after the results.", "structure": {"cell": {"a": 6.141, "b": 10.371, "c": 6.902, "beta": 105.92}, "sites": [["Na", "4g", 0, 0.1754, 0], ["Mn", "2c", 0, 0, 0.5], ["V", "4h", 0, 0.3468, 0.5], ["S", "4i", 0.2649, 0, 0.2909], ["S", "8j", 0.2208, 0.166, 0.6943]], "relaxed_in": "r²SCAN", "starting_structure": "a calculated one from the Alexandria database"}, "values": {"filled_shells": {"Mn 3d": {"electrons_per_atom": 5.2, "centre_eV": -3.8, "lower_mark_eV": -5.1, "upper_mark_eV": -2.1}, "V 3d": {"electrons_per_atom": 3.6, "centre_eV": -2.07, "lower_mark_eV": -5.7, "upper_mark_eV": -0.2}, "S 3p": {"electrons_per_atom": 4.8, "centre_eV": -3.27, "lower_mark_eV": -5.1, "upper_mark_eV": -1.4}}, "states_at_the_fermi_level_per_eV_per_atom": 0.23, "mean_states_per_eV_per_atom_in_ranges_from_the_fermi_level": {"−1.5 to 0 eV": 0.41, "−0.3 to 0 eV": 0.32, "0 to 0.3 eV": 0.23, "0 to 1.5 eV": 0.4}, "shares_at_the_fermi_level_percent": {"V 3d": 69, "S 3p": 28, "Mn 3d": 1, "the rest": 2}, "states_at_the_fermi_level_per_eV_per_atom_of_its_element": {"Mn 3d": 0.018, "V 3d": 0.88, "S 3p": 0.12}}, "ground_state": {"method": "r²SCAN", "program": "our DFT code", "energy_above_hull_meV_per_atom": 4, "magnetic_order": "ferromagnetic", "kind_of_order_is_decided_in_this_method": false}, "notes_on_the_results": {"notes": ["Within 1.5 eV of the Fermi level the density of states, per eV and atom and averaged over about 0.1 eV, is highest (0.70) at −0.45 eV. It stays above half of that from −0.68 to −0.28 eV. Within 1.5 eV of the Fermi level it is lowest (0.17) at +0.40 eV.", "The remaining notes are on the crystal's structure and ground state.", "The magnetic order is undecided, since the lowest states are too close to rank with confidence."]}, "run_times": {"this_property": ["Our DFT code, r²SCAN single point with density of states (11 atoms, 294 k-points, 1,690-point k-mesh for the density of states, spin-polarised): 63 s on 16 vCPUs (AMD EPYC)."]}}